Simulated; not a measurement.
{"formula": "PdCuZn2", "space_group": "Fm-3m", "property": "optical response and colour of a metal", "method": {"name": "r²SCAN", "program": "dft", "known_error": "In our tests on 21 metals, its reflectance near 633 nm missed the measured one by 4 percentage points in the median, but by 19 to 28 in copper, TiN and AuAl₂, and in an earlier test by 38 in VN."}, "notes": ["The spectrum is that of independent particles, without local fields or spin–orbit coupling. The free electrons' damping isn't calculated, but taken as 0.1 eV. The transitions between bands are smeared by 0.1 eV, and their lifetimes, which would smooth peaks and dips, are left out.", "A reflectance is a flat surface's at normal incidence, and the colour is that of its mirror reflection in daylight. They and ε are means over polarisations. The film is free-standing and has that mean ε, and the sunlight is AM1.5G. The sphere is far smaller than the wavelength, and a value for a range is a mean over photon energy.", "r²SCAN puts the filled d bands of Cu too high, so any transitions from them begin too low, in a true metal by some tenths of an eV.", "The lowest plasmon is taken as the first energy at which ε₁ rises through zero with an ε₂ under 2, or under 5 if that zero is sharp. The strongest peak of energy loss can lie far higher. Over 8 eV ε₁ often grazes zero, so the plasmon can be many eV wide, and another zero could have counted. Its energy hasn't been tested against measurement."], "caution": "The crystal's structure or ground state is in some doubt; see the notes after the results.", "values": {"unscreened_plasma_energy_of_free_electrons_eV": 9.16, "lowest_plasmon_eV": 13.04, "interband_onset_eV": null, "reflectance_percent": {"450 nm": 44, "550 nm": 83, "633 nm": 95, "650 nm": 95}, "permittivity_at_633_nm": {"ε1": -14, "ε2": 1.6}, "interband_ε2": {"0.5 eV": 8.6, "0.75 eV": 2.8, "1 eV": 1.6, "1.25 eV": 0.95, "1.5 eV": 0.6, "2 eV": 0.49, "3 eV": 4.2, "5 eV": 6.3}, "plasmonic_quality_−ε1/ε2_at_633_nm": 9.0, "colour_CIELAB": {"L*": 93, "a*": 0, "b*": 33, "C*": 33}, "sunlight_absorbed_by_an_opaque_piece_percent": 16, "daylight_through_a_10_nm_film_percent": 64, "absorption_of_a_small_sphere_in_water_um2_per_um3": {"400 to 700 nm": 41, "700 to 1350 nm": 0.53}, "mean_interband_ε2_from_800_to_2500_nm": 2.2}, "structure": {"cell": {"a": 5.97}, "sites": [["Pd", "4a", 0, 0, 0], ["Cu", "4b", 0.5, 0.5, 0.5], ["Zn", "8c", 0.25, 0.25, 0.25]], "relaxed_in": "r²SCAN", "starting_structure": "a calculated one from the Open Quantum Materials Database"}, "ground_state": {"method": "r²SCAN", "program": "dft", "energy_above_hull_meV_per_atom": 25, "magnetic_order": "none"}, "notes_on_the_results": {"notes": ["The mean ε₁ first rises through zero at 3.18 eV, but with an ε₂ of 4.6 that is too damped to count as a plasmon. With such a loss a zero counts only if its width is under a fifth of its energy, and this one's width is 1.42 eV. The lowest zero that is sharp, or has little loss, is the plasmon at 13.04 eV.", "Up to 8 eV, the mean ε₂ of the transitions between bands has a local peak of 8.7 at 4.4 eV. It is already over 1 at 0.3 eV, the lowest energy that is looked at, so no onset is given. But it falls under 1 higher up. Counting only energies below 5 eV, it stays there longest from 1.23 eV, and that stretch ends at 2.16 eV. A clear window, in which it stays under 1 just above the plasmon, is looked for only where the plasmon lies under 5 eV.", "Between 0.5 and 5 eV, a small sphere of it in water absorbs with its most prominent peak at 2.50 eV, where its cross-section for each volume is 80 μm² per μm³ and ε is −4.0 + 3.3i. The sphere's plasmon needs ε₁ near −3.5 and a small ε₂.", "The remaining notes are on the crystal's structure and ground state.", "Another structure of this formula, one from Alexandria in space group P4/mmm, lies 10 meV per atom below the crystal."]}, "run_times": {"this_property": ["r²SCAN single point with independent-particle optics (4 atoms, 10×10×10 k-mesh, 55 bands, k·p interpolation between the k-points): 25 s on 4 vCPUs (Intel Xeon)."]}}